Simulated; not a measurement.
{"formula": "RbGaGeS4", "space_group": "P2_1", "property": "relaxed structure and formation energy", "method": {"name": "r²SCAN+rVV10", "program": "dft"}, "notes": ["A learned potential took the relaxation's first steps, and DFT finished it. No distortion of lower symmetry was looked for, except any that an order of spins or orbitals brings, so the crystal may be unstable against one.", "The hull is built from a list of measured and predicted phases of these elements, in the same method. Most of those were relaxed by a learned potential and then loosely by DFT, which in a few left the potential's cell as it was.", "A label such as Rb1 counts that element's sites, in the structure's order.", "Our list of phases has no other structure of this formula, so none was compared.", "The gap in r²SCAN+rVV10 is typically 20 to 30% too narrow, by our tests."], "structure": {"cell": {"a": 6.863, "b": 16.186, "c": 7.325, "beta": 112.23}, "sites": [["Rb", "2a", 0.0214, 0, 0.1705], ["Rb", "2a", 0.4588, 0.7962, 0.816], ["Ga", "2a", 0.0875, 0.6717, 0.2851], ["Ga", "2a", 0.3342, 0.4841, 0.4766], ["Ge", "2a", 0.1784, 0.3184, 0.5387], ["Ge", "2a", 0.4174, 0.1232, 0.7342], ["S", "2a", 0.0862, 0.8085, 0.361], ["S", "2a", 0.09, 0.3932, 0.2651], ["S", "2a", 0.2239, 0.6006, 0.566], ["S", "2a", 0.241, 0.1345, 0.9294], ["S", "2a", 0.2631, 0.6643, 0.0762], ["S", "2a", 0.282, 0.1981, 0.4555], ["S", "2a", 0.3959, 0.9942, 0.6311], ["S", "2a", 0.4315, 0.3964, 0.7473]], "relaxed_in": "r²SCAN+rVV10", "before_relaxation": {"source": "a guess, made by putting other elements into another crystal's structure, and relaxing or resizing it with learned potentials", "space_group": "P2_1", "cell": {"a": 6.935, "b": 16.306, "c": 7.441, "beta": 110.11}, "sites": [["Rb", "2a", 0.0308, 0, 0.1633], ["Rb", "2a", 0.4469, 0.7994, 0.8226], ["Ga", "2a", 0.0873, 0.6729, 0.2968], ["Ga", "2a", 0.3322, 0.4876, 0.4831], ["Ge", "2a", 0.1795, 0.3206, 0.5358], ["Ge", "2a", 0.4146, 0.1267, 0.7207], ["S", "2a", 0.0925, 0.8087, 0.3762], ["S", "2a", 0.106, 0.3968, 0.2731], ["S", "2a", 0.2102, 0.6016, 0.5693], ["S", "2a", 0.2346, 0.1408, 0.9125], ["S", "2a", 0.271, 0.6615, 0.0949], ["S", "2a", 0.2937, 0.2033, 0.4532], ["S", "2a", 0.3898, 0.9996, 0.6127], ["S", "2a", 0.4164, 0.3985, 0.7428]]}}, "values": {"formation_energy_eV_per_atom": -0.926, "energy_above_hull_meV_per_atom": 0, "cohesive_energy_eV_per_atom": 3.82, "band_gap_eV": 2.93, "gap_is_direct": true, "least_direct_gap_eV": 2.93, "density_g_per_cm3": 3.14, "volume_Å3_per_atom": 26.9, "magnetic_order": "none", "dimensions_of_bonding": 3, "is_polar": true, "nearest_neighbours_Å": {"Ge–S": 2.2, "Ga–S": 2.22, "Rb–S": 3.35}, "neighbours": {"Rb1 and Rb2": "9 S at 3.35 to 3.95 Å [more S from 4.61 Å]", "Ga1 and Ga2": "4 S at 2.22 to 2.33 Å [GaS₄ tetrahedron, angles 95 to 120°]", "Ge1 and Ge2": "4 S at 2.20 to 2.25 Å [GeS₄ tetrahedron, angles 101 to 116°]", "S1, S4, S5 and S7": "1 Ge at 2.20 to 2.21 Å, 1 Ga at 2.28 to 2.29 Å (Ge–S–Ga 103 to 104°) and 2 Rb at 3.35 to 3.48 Å", "S2 and S8": "1 Ge at 2.22 Å, 1 Ga at 2.32 to 2.33 Å (Ge–S–Ga 82°) and 3 Rb at 3.41 to 3.95 Å", "S3": "2 Ga at 2.22 and 2.23 Å (104° apart) and 2 Rb at 3.42 and 3.71 Å", "S6": "2 Ge at 2.24 and 2.25 Å (107° apart) and 2 Rb at 3.51 and 3.87 Å"}, "shortest_distances_of_other_pairs_Å": {"Ga–Ge": 2.98, "Ga–Ga": 3.5, "Ge–Ge": 3.6}, "lowest_mixture_of_other_formulas": [{"formula": "RbGa3S5", "space_group": "P2_1/c", "share_of_atoms": 0.429, "formation_energy_eV_per_atom": -1.028, "structure_is_from": "the Materials Project"}, {"formula": "Rb2Ge2S5", "space_group": "C2/c", "share_of_atoms": 0.429, "formation_energy_eV_per_atom": -0.922, "structure_is_from": "the Materials Project"}, {"formula": "GeS2", "space_group": "I-42d", "share_of_atoms": 0.143, "formation_energy_eV_per_atom": -0.399, "structure_is_from": "the Materials Project"}], "energy_above_that_mixture_meV_per_atom": -33}, "measured": ["Measured on RbGaGeS4 (orthorhombic): band gap 3.26 eV.", "Measured on RbGaGeS4 (orthorhombic): density 3.24 g/cm³ (calculated from X-ray cell)."], "notes_on_the_results": {"notes": ["Through its 4 S, Ga1 shares corners with 1 Ga (Ga–S–Ga 104°) and 3 Ge. Through its 4 S, Ga2 shares an edge with 1 Ge, and corners with 1 Ga (Ga–S–Ga 104°) and 1 Ge. Through its 4 S, Ge1 shares an edge with 1 Ga, and corners with 1 Ga and 1 Ge (Ge–S–Ge 107°). Through its 4 S, Ge2 shares corners with 3 Ga and 1 Ge (Ge–S–Ge 107°). That count leaves out Rb.", "The formation energy is relative to bcc Rb, α-Ga, diamond Ge and orthorhombic S₈.", "No moments survive from a start with parallel spins.", "The band gap is direct, at Γ."], "on_the_method": {"known_error": "On compounds with a large volume per atom in our tests, it missed measured formation enthalpies by 0.06 eV per atom and volumes by 1.7% on average. Its competing phases and elements may have used any of our builds. Put on one zero, their energies agreed within 0.13 meV per atom in nine of ten, but about one magnetic run in fifty ended in another state."}}, "run_times": {"relaxation_and_ground_state": ["The learned potential PET-MAD, first guess at the structure, which DFT may not use (28 atoms): 23 s on 4 vCPUs (Intel Xeon).", "r²SCAN+rVV10 single point, 2 runs (28 atoms): 26 s (12 k-points, spin-polarised) and 36 s (60 k-points) on 16 vCPUs (Intel Xeon).", "r²SCAN+rVV10 relaxation (28 atoms, 12 k-points, 7 steps): 42 s on 16 vCPUs (Intel Xeon).", "r²SCAN+rVV10 single point with band energies, 2 runs (28 atoms, 16 k-points): 16 s (bands at 42 k-points) and 33 s (bands at 5 k-points) on 16 vCPUs.", "Together these used 42 vCPU-minutes."]}}